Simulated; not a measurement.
{"formula": "Li2SrPaBr8", "space_group": "P-1", "property": "refractive index and optical absorption", "method": {"name": "r²SCAN+rVV10 by independent particles, moved to HSE06's gap, without excitons, local fields, phonons or spin–orbit coupling", "program": "dft", "known_error": "We have no test on magnets, and in our tests on 54 other crystals with direct gaps over 1.2 eV, it missed the refractive index measured below the gap by 3% on average."}, "notes": ["Spin–orbit coupling, which is left out, splits a partly filled f shell, and may change the gap and this spectrum markedly.", "The onsets share the error of HSE06's gap. We have no test on such magnets, and in our tests on four magnetic dioxides of actinides HSE06 missed the measured gap by 0.3 eV on average.", "Coordinates of k are in the reciprocal axes of the conventional cell.", "The remaining notes are on the crystal's structure and ground state.", "Few compounds of Pa have been made, so a missing competing phase is likelier than usual.", "A partly filled 5f shell has several states in r²SCAN, and a calculation can end in one that is up to 0.1 eV per atom above the lowest, with another gap and another ranking of the magnetic orders.", "r²SCAN puts the filled 5f levels of protactinium too high and the empty ones too low, so the real gap may be much wider than r²SCAN's, as it was by 1.5 to 2 eV in our tests of three dioxides.", "With spin–orbit coupling a gap in r²SCAN+rVV10 is usually too narrow, so it needn't be nearer the real one than the gap without.", "r²SCAN+rVV10 can choose the wrong magnetic order, or give one to a crystal that really has none."], "caution": "Some of these results are doubtful; see the notes after them.", "structure": {"cell": {"a": 6.769, "b": 6.954, "c": 8.868, "alpha": 71.54, "beta": 89.98, "gamma": 78.97}, "sites": [["Li", "2i", 0.4634, 0.3533, 0.1747], ["Sr", "1a", 0, 0, 0], ["Pa", "1b", 0, 0, 0.5], ["Br", "2i", 0.1237, 0.236, 0.6714], ["Br", "2i", 0.0997, 0.267, 0.2026], ["Br", "2i", 0.3812, 0.7511, 0.5446], ["Br", "2i", 0.4142, 0.737, 0.0637]], "relaxed_in": "r²SCAN+rVV10", "starting_structure": "a calculated one from the Alexandria database"}, "values": {"refractive_index_at_long_wavelengths": 1.73, "electronic_permittivity": 3.0, "refractive_index_at_589_nm": 1.76, "refractive_index_at_589_nm_by_polarisation": {"at 42° from b": 1.74, "at 19° from c": 1.76, "at 36° from a": 1.77}, "birefringence_at_long_wavelengths": 0.035, "birefringence_at_589_nm": 0.038, "abbe_number": 39, "onset_of_direct_absorption_at_1_per_μm_eV": 4.64, "onset_above_band_gap_eV": 1.38, "onset_of_direct_absorption_at_10_per_μm_eV": 5.92, "direct_absorption_at_589_nm_per_μm": 0, "efficiency_of_an_ideal_solar_cell_0.5_μm_thick_by_direct_absorption_percent": 0.2}, "ground_state": {"method": "r²SCAN+rVV10", "program": "dft", "energy_above_hull_meV_per_atom": 52, "magnetic_order": "ferromagnetic", "kind_of_order_is_decided_in_this_method": false}, "notes_on_the_results": {"notes": ["Every transition is moved up by 2.10 eV, which makes the least direct gap 3.26 eV, as in HSE06. That is also its band gap.", "The transition across r²SCAN+rVV10's least direct gap, at the zone-boundary point k = (0.5, 0, −0.5), is forbidden or nearly so: its Kane energy 2|p|²/m is under 0.01 eV. No transition at that point up to 3.0 eV higher has a mean Kane energy of 1 eV.", "Direct absorption that is under 1 per μm, but can still matter in a thick piece, begins at the least direct gap of 3.26 eV.", "Some polarisation reaches 1 per μm at 4.34 eV, and at 4.79 eV all of them do, a spread of 0.45 eV. The first polarisation lies at 39° from a and the last at 42° from b, 82° apart.", "Up to 10 eV, the mean ε₂, smoothed by 0.1 eV, has peaks of 0.20 at 4.8 eV and 3.3 at 7.9 eV.", "The shift exceeds the gap that it corrects, so the strength of the absorption near the edge is uncertain. Where that absorption is strong, the index is uncertain too, even at long wavelengths. In a magnet one shift for all transitions is crude, and those within an ion's own shell, which colour many such crystals, are missing. With Pa, spin–orbit coupling could lower the edge by anything from almost nothing to about 1.2 eV, and no value from this spectrum is corrected for that. If p, d or f levels of Pa form a band edge, spin–orbit coupling mixes them, which can brighten a weak or forbidden transition, though not one that parity forbids, and can shrink the spread between polarisations. r²SCAN+rVV10 misplaces the f levels of Pa, so the transitions from or to them are unreliable.", "The remaining notes are on the crystal's structure and ground state.", "The ground state's moments on protactinium are the spins alone, without the orbital moments that spin–orbit coupling brings. The real moments on protactinium, and their order, may be quite different, or they may vanish.", "The magnetic order is undecided, since the lowest states are too close to rank with confidence."]}, "run_times": {"this_property": ["HSE06 single point with band energies, 2 runs (12 atoms, 18 k-points, bands at 6 k-points, spin-polarised): 4.8 to 6.3 min each on 16 vCPUs (Intel Xeon).", "PBEsol+U single point, 2 runs (12 atoms, 12 k-points, spin-polarised): 9 to 15 s each on 4 vCPUs (AMD EPYC).", "PBEsol+U search for the lowest filling of the orbitals (12 atoms, 12 k-points, spin-polarised, light settings): 27 s on 4 vCPUs (AMD EPYC).", "r²SCAN+rVV10 single point with independent-particle optics, 2 runs (12 atoms, 120 k-points, spin-polarised): 86 s (1 k-point for the optics, 37 empty bands) and 13 min (85 empty bands, k·p interpolation between the k-points) on 16 vCPUs (Intel Xeon).", "Together these used 6.9 vCPU-hours."]}}